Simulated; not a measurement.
{"material": "amorphous Al₃O₃N", "defect": "H in place of O", "method": "These results are calculated by density functional theory, in the hybrid HSE06 unless a key names another functional. The film is modelled by 6 periodic cells, with no surface, which were chosen from 12 for a low energy and a wide gap. First the learned potential PET-MAD-S 1.6 quenched them from the melt at about 60 K/ps, with springs to keep hot anions from pairing. r²SCAN then aged each by keeping whichever of over 100 local disturbances lowered it, and r²SCAN+rVV10 relaxed it to zero stress. Plain r²SCAN then relaxed its atoms once more. Each site is a random O atom of a cell. The film only relaxes about the defect, and isn't melted or annealed with it, so an impurity that was there during growth may be bonded otherwise. Our plane-wave PAW DFT code relaxed each charge at fixed volume and spin, first in r²SCAN (500 eV) from distorted starts and from the neighbouring charges' structures, and then in HSE06 (450 eV) from the best of those, at the k-point (¼, ¼, ¼), with Γ too for the band edges. Spin–orbit coupling and zero-point motion are left out. Charged cells have Kumagai and Oba's correction, and vertical levels that of Gake et al., both in our own code, with the film's dielectric constants from perturbation theory in r²SCAN, at Γ in one to three of its cells.", "known_error": "In our tests, mostly on vacancies, H and main-group guests in oxides and nitrides, a site's thermodynamic level in HSE06 moved by 0.05 eV in VASP at the same structures (root mean square), by 0.2 in a cell four times as large, and by 0.2 with 60% more starts, which moved a mean of six sites by 0.1. Most hardly moved, and a few by 1 eV or more. Those starts moved HSE06's vertical levels by 0.4 eV, and formation energies in both HSE06 and r²SCAN by 0.2, apart from two sites in Si₃N₄. Where we compared them, HSE06's gaps of such cells lay from about 1.5 eV under measured ones (SiO₂ and AlN) to about 1 over (Nb₂O₅), so whether a level near an edge is in a real film's gap isn't settled.", "check_against_measurements": "We found no measured level of an identified defect in an amorphous nitride. In HSE06, eleven vertical levels in amorphous oxides were 0.9 eV from measured absorption, photoemission and detrapping energies (root mean square), which misses our bar of 0.6, though an absorption also has the attraction that these leave out. The error in a change was 1.2 eV, against 2.1 for predicting none. HSE06's thermodynamic levels in two silicate glasses failed against redox potentials in melts: under 80% of pairs were in order, and changes were worse than predicting none. A melt compensates each charge and these cells don't, and the errors follow the defect's charge, by about 1 eV for each unit.", "definitions": "A level is the Fermi level at which two relaxed charges are equal in energy, whatever barrier lies between them. A vertical level keeps the atoms of its first charge, and has no attraction between electron and hole. Each method's edges are its own highest filled and lowest empty levels of the same cell with nothing added. They can be tail states, and they and the film's own traps can lie on the miscoordinated atoms that a fast quench leaves. U is the level at which a charge gains an electron less that at which it loses one. It is given only at sites where every carrier is on or beside the defect, so its mean needn't be the difference of the mean levels. A carrier counts as spread if under about half of it lies in a sphere of 15 atoms' volume. So small a cell can't hold a shallow, hydrogen-like state. A state with no unpaired electron is spin-restricted. Each method has its own state of each charge, which is the lowest that it found, except that one with a spread carrier has to be 0.7 eV lower to count, and one with a carrier trapped elsewhere 0.5 eV. Charges that weren't tried can be lower, as the film itself can trap further carriers. A bond is any contact within 0.45 Å of the covalent radii's sum that no third atom bridges at over 80°. Formation energies have the Fermi level at the method's own valence edge, and exchange atoms with H₂ molecules and O₂ molecules. They leave out what the glass itself gained, where undoing the defect shows a gain. An atom's spin or share is that in its Voronoi cell.", "charges_tried": ["+1", "0", "−1"], "site": "1 of 6", "place_angstrom": [5.85, 0.78, 3.61], "bonds_of_the_O_that_was_there_in_r2scan": "Al at 1.77, Al at 1.79, Al at 1.89 Å", "the_host_cells_atoms_by_number_of_bonds_in_r2scan": {"Al": {"4": 28, "5": 18, "6": 2}, "N": {"4": 16}, "O": {"3": 42, "4": 6}}, "structure_before_relaxing_made_from_the_r2scan_host": {"lattice_angstrom": [[10.774, 0.157, -0.122], [0.156, 10.521, -0.106], [-0.125, -0.107, 10.393]], "positions_angstrom": {"Al1": [5.99, 8.97, 6.45], "Al2": [10.01, 6.45, 3.83], "Al3": [9.03, 1.43, 5.79], "Al4": [8.91, 4.78, 9.29], "Al5": [5.64, 1.36, 5.29], "Al6": [7.68, 0.82, 0.96], "Al7": [2.91, 2.69, 2.61], "Al8": [1.27, 5.14, 8.08], "Al9": [4.89, 2.21, 9.53], "Al10": [9.44, 9.03, 2.05], "Al11": [3.37, 8.53, 4.75], "Al12": [6.07, 7.65, 3.89], "Al13": [5.68, 3.26, 1.41], "Al14": [7.52, 6.14, 5.97], "Al15": [10.36, 1.23, 1.78], "Al16": [0.39, 3.53, 4.42], "Al17": [7.42, 10.26, 3.69], "Al18": [6.94, 5.5, 3.08], "Al19": [7.24, 8.26, 1.04], "Al20": [1.81, 1.63, 10.02], "Al21": [9.11, 9.63, 8.13], "Al22": [4.69, 8.65, 9.72], "Al23": [5.06, 0.33, 1.96], "Al24": [8.85, 3.89, 2.1], "Al25": [1.78, 0.96, 4.71], "Al26": [5.54, 5.31, 9.24], "Al27": [4.84, 6.03, 6.11], "Al28": [10.25, 7.15, 7.22], "Al29": [6.33, 3.28, 6.9], "Al30": [2.38, 6.76, 10.2], "Al31": [2.74, 8.06, 7.6], "Al32": [7.39, 7.44, 8.73], "Al33": [1.24, 9.18, -0.06], "Al34": [1.91, 7.12, 2.56], "Al35": [1.87, 6.08, 5.5], "Al36": [10.3, 6.59, 0.78], "Al37": [6.49, 0.01, 8.87], "Al38": [3.19, 3.37, 5.77], "Al39": [1.0, 2.23, 6.86], "Al40": [0.38, 3.56, 1.07], "Al41": [0.56, 10.11, 7.22], "Al42": [9.68, 1.63, 9.02], "Al43": [9.36, 4.03, 6.96], "Al44": [2.33, 10.33, 2.22], "Al45": [8.98, 8.81, 5.14], "Al46": [3.57, 0.42, 7.5], "Al47": [3.39, 4.56, 0.68], "Al48": [4.64, 7.42, 1.71], "N49": [1.4, 6.79, 7.15], "N50": [10.15, 3.0, 5.73], "N51": [7.06, 8.84, 4.82], "N52": [2.11, 2.83, 4.29], "N53": [2.14, 3.19, 0.93], "N54": [9.74, 4.83, 0.56], "N55": [3.16, 6.29, 1.48], "N56": [6.66, 8.75, 9.76], "N57": [10.15, 5.36, 7.97], "N58": [4.9, 3.92, 10.24], "N59": [5.91, 1.47, 0.71], "N60": [2.81, 8.33, 9.42], "N61": [6.42, 7.02, 2.15], "N62": [4.21, 7.85, 6.32], "N63": [7.74, 9.84, 1.96], "N64": [6.2, 5.98, 4.72], "O65": [4.31, 3.71, 2.37], "O66": [7.42, 9.76, 7.37], "O67": [1.89, 8.7, 1.81], "O68": [4.75, -0.51, 8.6], "O69": [4.79, 9.22, 1.15], "O70": [10.84, 9.83, 8.81], "O71": [1.8, 3.84, 6.99], "O72": [7.35, 5.7, 9.3], "O73": [8.72, 5.33, 3.31], "O74": [2.31, 5.14, 9.49], "O75": [9.72, 8.23, 3.62], "O76": [10.38, 10.09, 1.11], "O77": [4.94, 2.91, 5.73], "O78": [0.61, 7.18, 10.34], "O79": [9.13, 6.86, 5.64], "O80": [7.71, 4.49, 6.58], "O81": [4.86, 6.79, 9.92], "O82": [5.05, 10.56, 6.09], "O83": [8.79, 0.1, 4.65], "O84": [4.45, 8.07, 3.44], "O85": [2.8, 10.04, 4.12], "O86": [10.16, 8.96, 6.5], "O87": [1.85, 0.24, 0.53], "O88": [3.33, 1.58, 9.03], "O89": [7.06, 4.02, 2.12], "O90": [2.33, 9.75, 7.17], "O91": [3.51, 1.04, 2.34], "O92": [2.07, 7.37, 4.32], "O93": [0.46, 5.27, 4.8], "O94": [2.72, 1.62, 6.4], "O95": [0.7, 1.71, 8.53], "O96": [9.4, 0.74, 7.43], "O97": [7.26, 1.95, 5.84], "O98": [10.54, 3.45, 2.64], "O99": [5.31, 4.86, 7.5], "O100": [0.86, 0.83, 3.06], "O101": [0.33, 6.33, 2.46], "O102": [8.96, 7.67, 1.02], "O103": [6.68, 7.24, 7.11], "O104": [3.39, 5.18, 5.51], "O105": [10.62, 2.14, 0.23], "O106": [0.5, 0.65, 5.9], "O107": [8.19, 0.52, 9.65], "O108": [8.87, 3.16, 8.53], "O109": [6.04, 1.97, 8.24], "O110": [8.69, 1.96, 1.89], "O111": [9.06, 7.84, 8.43], "H112": [5.85, 0.78, 3.61]}}, "gap_in_hse06_ev": 4.67, "gap_in_r2scan_ev": 3.72, "levels": [{"charges": "+1/0", "above_valence_edge_in_hse06_ev": 4.28, "below_conduction_edge_in_hse06_ev": 0.38, "above_valence_edge_in_r2scan_ev": 3.43}, {"charges": "0/−1", "above_valence_edge_in_hse06_ev": 2.97, "below_conduction_edge_in_hse06_ev": 1.7, "above_valence_edge_in_r2scan_ev": 2.31}, {"charges": "+1/−1", "above_valence_edge_in_hse06_ev": 3.63, "below_conduction_edge_in_hse06_ev": 1.04, "above_valence_edge_in_r2scan_ev": 2.87}], "vertical_levels": [{"from_charge": "0", "to_charge": "+1", "above_valence_edge_in_hse06_ev": 1.11, "below_conduction_edge_in_hse06_ev": 3.56}, {"from_charge": "0", "to_charge": "−1", "above_valence_edge_in_hse06_ev": 4.72, "below_conduction_edge_in_hse06_ev": -0.05, "notes_on_hse06": ["Here it lies within the conduction band."]}, {"from_charge": "−1", "to_charge": "0", "above_valence_edge_in_hse06_ev": 1.5, "below_conduction_edge_in_hse06_ev": 3.17}], "u_by_charge_in_hse06_ev": {"0": -1.31}, "states_in_hse06": [{"charge": "+1", "unpaired_electrons": 0, "lowest_of_the_charges_tried_at_fermi_levels": "below 3.63 eV", "formation_energy_in_hse06_ev": 2.45, "formation_energy_in_r2scan_ev": 3.49, "correction_included_in_hse06_ev": 0.06, "bonds_of_the_added_H": "Al at 1.74, Al at 1.85 Å", "unpaired_electrons_tried_in_either_method": [0], "starts": {"HSE06": 2, "r²SCAN": 9}, "largest_force_ev_per_angstrom": 0.014, "relaxed_positions_of_atoms_that_moved_over_0.15_angstrom": {"Al3": [9.31, 1.25, 5.63], "Al5": [5.86, 1.48, 6.22], "Al6": [7.98, 0.77, 1.07], "Al10": [9.31, 9.29, 2.44], "Al15": [10.37, 1.54, 1.93], "Al17": [7.32, 10.59, 3.98], "Al19": [7.29, 8.3, 1.19], "Al23": [5.26, 0.2, 1.88], "Al27": [4.76, 6.19, 6.06], "Al29": [6.06, 3.81, 7.01], "Al33": [1.38, 9.12, -0.16], "Al36": [10.26, 6.75, 0.83], "Al37": [6.5, -0.22, 9.24], "N51": [7.05, 8.96, 4.94], "N56": [6.65, 8.62, 9.9], "N59": [6.04, 1.39, 0.54], "N63": [7.43, 9.95, 2.15], "O66": [7.34, 9.81, 7.56], "O68": [4.75, -0.5, 8.76], "O76": [9.88, 10.51, 1.37], "O77": [5.03, 3.03, 5.78], "O81": [4.83, 6.77, 10.12], "O82": [5.04, 10.59, 6.26], "O83": [9.02, -0.07, 4.38], "O91": [3.65, 0.97, 2.25], "O97": [7.4, 1.41, 5.4], "O99": [5.15, 5.18, 7.59], "O102": [9.03, 7.94, 1.21], "O109": [5.99, 2.24, 7.93], "O110": [8.62, 2.18, 1.95], "H112": [5.67, 0.78, 3.59]}}, {"charge": "0", "unpaired_electrons": 1, "carriers": "on or beside the defect", "formation_energy_in_hse06_ev": 6.73, "formation_energy_in_r2scan_ev": 6.92, "bonds_of_the_added_H": "Al at 1.69, Al at 1.77 Å", "shortest_new_or_shortened_unbridged_contacts_between_the_films_cations": ["Al5–Al17 at 2.58 Å"], "atoms_with_most_spin": [{"atom": "Al5", "spin": 0.29, "from_the_added_atom_angstrom": 2.4, "bonds": "O at 1.75, O at 1.77, O at 1.79, Al at 2.58 Å"}, {"atom": "Al17", "spin": 0.23, "from_the_added_atom_angstrom": 1.8, "bonds": "H at 1.77, N at 1.83, O at 1.85, N at 1.87, Al at 2.58 Å"}, {"atom": "H112", "spin": 0.17}], "unpaired_electrons_tried_in_either_method": [1], "starts": {"HSE06": 1, "r²SCAN": 15}, "largest_force_ev_per_angstrom": 0.014, "relaxed_positions_of_atoms_that_moved_over_0.15_angstrom": {"Al5": [5.84, 1.35, 5.58], "Al6": [7.87, 0.75, 1.02], "Al10": [9.35, 9.15, 2.18], "Al15": [10.31, 1.49, 1.91], "Al17": [7.23, 10.35, 3.79], "Al23": [5.04, 0.2, 1.78], "Al33": [1.38, 9.11, -0.19], "N63": [7.57, 9.85, 2.06], "O67": [1.75, 8.72, 1.76], "O69": [4.7, 9.12, 1.06], "O76": [9.97, 10.44, 1.27], "O97": [7.4, 2.09, 6.04], "O110": [8.6, 2.12, 1.92], "H112": [5.44, 0.29, 3.43]}}, {"charge": "−1", "unpaired_electrons": 0, "carriers": "on or beside the defect", "lowest_of_the_charges_tried_at_fermi_levels": "above 3.63 eV", "formation_energy_in_hse06_ev": 9.7, "formation_energy_in_r2scan_ev": 9.23, "correction_included_in_hse06_ev": 0.25, "bonds_of_the_added_H": "Al at 1.60, Al at 1.83 Å", "shortest_new_or_shortened_unbridged_contacts_between_the_films_cations": ["Al5–Al17 at 2.45 Å"], "unpaired_electrons_tried_in_either_method": [0, 2], "starts": {"HSE06": 2, "r²SCAN": 28}, "largest_force_ev_per_angstrom": 0.024, "relaxed_positions_of_atoms_that_moved_over_0.15_angstrom": {"Al5": [5.85, 1.41, 5.33], "Al17": [7.21, 10.41, 3.72], "Al23": [4.98, 0.15, 1.86], "O69": [4.68, 9.11, 1.02], "O84": [4.35, 7.9, 3.4], "O97": [7.38, 2.09, 6.09], "H112": [5.37, -0.54, 3.25]}}]}